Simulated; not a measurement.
{"formula": "V2Ni9Si", "space_group": "P4/mmm", "property": "Bader charges", "method": {"name": "r²SCAN, with Bader's analysis of the density", "program": "our DFT code", "known_error": "In our tests on over 100 crystals, our DFT code's and VASP's mean charges of an element differed by 0.01 e in the median, and by about 0.3 e at most, in perchlorates, where our DFT code's match a calculation with all the electrons."}, "notes": ["Sites are numbered by element in the order of the structure's list, and are given only where an element's atoms differ by 0.05 e or more.", "A Bader charge is not an oxidation state: in a salt it's usually smaller, and in an alloy it also counts how the atoms share the space.", "Our own script averages the atoms' charges, and gives any maximum of the density on a bond between two like atoms of a non-metal or metalloid to those atoms.", "Electrons between the atoms, as in an electride, count as an atom's unless the density has a maximum there.", "The remaining notes are on the crystal's structure and ground state.", "r²SCAN can give a metal moments that are too large, or that the real one lacks, and can choose the wrong order."], "values": {"mean_charges_e": {"V": 1.15, "Ni": -0.3, "Si": 0.35}, "charges_of_unlike_sites_e": {"Ni1": -0.14, "Ni2": -0.38, "Ni3": -0.37, "Ni4": -0.26}, "mean_basin_volumes_Å3": {"V": 9.1, "Ni": 11.1, "Si": 11.2}}, "structure": {"cell": {"a": 3.504, "c": 10.51}, "sites": [["V", "2g", 0, 0, 0.33], ["Ni", "1c", 0.5, 0.5, 0], ["Ni", "2e", 0, 0.5, 0.5], ["Ni", "2h", 0.5, 0.5, 0.3319], ["Ni", "4i", 0, 0.5, 0.1642], ["Si", "1a", 0, 0, 0]], "relaxed_in": "r²SCAN", "starting_structure": "a calculated one from the Alexandria database"}, "ground_state": {"method": "r²SCAN", "program": "our DFT code", "energy_above_hull_meV_per_atom": 35, "magnetic_order": "antiferromagnetic"}, "run_times": {"this_property": ["Our DFT code, r²SCAN single point with Bader charges (24 atoms, 400 k-points, spin-polarised): 31 s on 16 vCPUs (AMD EPYC)."]}}